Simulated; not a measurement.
{"formula": "AlPO4", "space_group": "P3_121", "property": "second-order optical susceptibility", "method": {"name": "r²SCAN perturbation theory to third order, for the electrons at low frequency with the ions held", "program": "The DFT code, with our own scripts for the figures over directions", "known_error": "In our tests on 17 crystals with gaps over 1.5 eV in r²SCAN, a main entry was typically 15% from the one measured with infrared light and at worst 3 times it, in NaNO₂, and small entries were far rougher."}, "notes": ["The response has local fields but no excitons, and keeps r²SCAN's own gap, which is about 6.5 eV on its k-mesh, though a mesh can miss the band edges.", "d is half of χ⁽²⁾, in Voigt's notation with x along a and z along c. Symmetry, and Kleinman's at low frequency, gives the entries that aren't listed, and all change sign in the inverted crystal.", "A powder's d is Kurtz and Perry's root mean square over orientations, which ignores phase matching. The largest d is a size, without its sign.", "Miller's ratio is the powder's d over the cube of the mean linear susceptibility.", "The remaining notes are on the crystal's structure and ground state.", "The gap in r²SCAN is typically 20 to 30% too narrow, by our tests."], "values": {"powder_d_pm_per_V": 0.23, "largest_d_with_pump_and_harmonic_polarised_alike_pm_per_V": 0.34, "light_polarised_for_that_d": "along a", "d_pm_per_V": {"d11": 0.34}, "refractive_indices_for_light_polarised": {"across c": 1.521, "along c": 1.529}, "miller_ratio_pm_per_V": 0.102}, "measured": ["Measured: refractive index 1.524 (berlinite, single crystal, at 589 nm, in the basal plane, synthetic).", "Measured: refractive index 1.5116 (at 2000 nm, along c, minimum deviation in a prism).", "Measured: refractive index 1.524 (powder, at 589 nm, in the basal plane, grain immersion in white light).", "Measured: refractive index 1.5334 (at 600 nm, along c, minimum deviation in a prism).", "Measured: refractive index 1.5235 (at 589 nm, in the basal plane, mineralogical optical data).", "Measured: refractive index 1.53 (berlinite, single crystal, at 589 nm, along c, synthetic)."], "structure": {"cell": {"a": 4.952, "c": 10.972}, "sites": [["Al", "3a", 0.4658, 0, "1/3"], ["P", "3b", 0.4659, 0, "5/6"], ["O", "6c", 0.1229, 0.7069, 0.2694], ["O", "6c", 0.1557, 0.7413, 0.7833]], "relaxed_in": "r²SCAN", "starting_structure": "a measured one from the Crystallography Open Database"}, "ground_state": {"method": "r²SCAN", "program": "dft", "energy_above_hull_meV_per_atom": 0, "magnetic_order": "none"}, "run_times": {"this_property": ["r²SCAN DFPT Raman tensors and χ⁽²⁾ with their ground state (18 atoms, 32 k-points, further k-points of its own for the field's response): 47 s on 16 vCPUs (Intel Xeon)."]}}